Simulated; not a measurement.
{"formula": "KLi2PS4", "space_group": "I-42m", "property": "Bader charges", "method": {"name": "r²SCAN, with Bader's analysis of the density", "program": "our DFT code", "known_error": "In our tests on over 100 crystals, our DFT code's and VASP's mean charges of an element differed by 0.01 e in the median, and by about 0.3 e at most, in perchlorates, where our DFT code's match a calculation with all the electrons."}, "notes": ["A Bader charge is not an oxidation state: in a salt it's usually smaller, and in an alloy it also counts how the atoms share the space.", "Our own script averages the atoms' charges, and gives any maximum of the density on a bond between two like atoms of a non-metal or metalloid to those atoms.", "The remaining notes are on the crystal's structure and ground state.", "The gap in r²SCAN is typically 20 to 30% too narrow, by our tests."], "structure": {"cell": {"a": 6.496, "c": 8.127}, "sites": [["K", "2a", 0, 0, 0], ["Li", "4d", 0, 0.5, 0.25], ["P", "2b", 0, 0, 0.5], ["S", "8i", 0.1833, 0.1833, 0.3557]], "relaxed_in": "r²SCAN", "starting_structure": "a calculated one, made by putting other elements into a structure from the Materials Project or the Crystallography Open Database and relaxing it with the learned potential PET-OMat"}, "values": {"mean_charges_e": {"K": 0.82, "Li": 0.9, "P": 1.58, "S": -1.05}, "mean_basin_volumes_Å3": {"K": 19.6, "Li": 4.1, "P": 10.2, "S": 33.4}}, "ground_state": {"method": "r²SCAN", "program": "our DFT code", "energy_above_hull_meV_per_atom": 0, "magnetic_order": "none"}, "run_times": {"this_property": ["Our DFT code, r²SCAN single point with Bader charges (8 atoms, 6×6×6 k-mesh): 11 s on 4 vCPUs (Intel Xeon)."]}}